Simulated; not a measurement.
{"title": "Selective deposition: binding and first reactions of Mo(MeCp)(CO)₂(NO) [dicarbonyl(methylcyclopentadienyl)(nitrosyl)molybdenum] on bare Ru(0001)", "notation": "A star marks what is bound to the surface. MeCp is methylcyclopentadienyl, CO is carbonyl and NO is nitrosyl.", "series": [{"series": "Selective deposition: Mo(MeCp)(CO)₂(NO) [dicarbonyl(methylcyclopentadienyl)(nitrosyl)molybdenum] on each surface", "what_changes": "the surface"}, {"series": "Selective deposition: each precursor on bare Ru(0001)", "what_changes": "the precursor"}], "method": {"slab": "The slab was cut from the bulk crystal, with 4 atomic layers. The lowest 2 are held at the bulk's places. For this record DFT relaxed all but the 32 held atoms of the slab's 64 (Ru₆₄), in a periodic cell of 10.79 by 10.79 Å at 120° (1.01 nm²) that is 27.5 Å high.", "dft": "Plane-wave PAW DFT, with a cutoff of 540 eV (around which the plane waves fade out), a 3×3 mesh of k-points shifted from Γ by 0.5 and 0.5 of a step, Gaussian smearing of 0.2 eV and a dipole correction. Each gas is one molecule in a box, at the same cutoff. Structures were converged on r²SCAN+rVV10's own forces, to 0.03 eV/Å unless a doubt says otherwise, by our optimiser, in which a learned potential only chooses the next point. Each energy is then a single point with a search for lower electronic states, magnetic ones included. The values in optB88-vdW, rev-vdW-DF2 and RPBE are such single points on r²SCAN+rVV10's structures, and not those methods' own minima or saddles. RPBE has no dispersion term, so can put a state that dispersion binds, as it does a large adsorbed molecule, far too high.", "search_for_poses": "Poses of the whole molecule were proposed by the learned potential PET-MAD-S 1.6.0 and another learned potential, from 240 starts and by brief heating. DFT relaxed 7 of the lowest. The bound state is the lowest that stayed whole, of those and of the reactions' own starts, and a lower one may exist.", "search_for_reactions": "The sorts of reaction were chosen by rule, from the molecule's groups and the face's sites. Each was searched with the potential PET-MAD (PET-MAD-S 1.6, learned from r²SCAN without spin), with D3(BJ) added, from many docked starts at a few sites of each kind and from the lowest poses, by climbing from half-made bonds and by driving them. DFT followed the likeliest paths of the likeliest sorts, going by their tops and by how firmly their products are held. A product is its own path's, and a lower one may lie at another site. A saddle has a negative curvature in DFT, and was followed down on both sides. No barrier was searched for between the gas, the bound state and a path's own start. A lower path, or another reaction altogether, may exist.", "warnings": "The optimiser's points go through the program's interface for dynamics, which can warn of a trajectory's energy whenever the search jumps to an unrelated structure. A real change of electronic state at a given structure shows against its single point, and is then listed as a doubt.", "states": "All of these are r²SCAN+rVV10's, unless a key names another method. An atom's number is its place in the cell, and a bonded neighbour is any atom within about 1.3 times the sum of the covalent radii, which at a saddle can be a mere contact. Energies count from the surface before the step, with any arriving gas far away. An imaginary wavenumber is from DFT's curvature along a direction that the optimiser's model gave, so its size is a lower limit. Atoms' moments are Hirshfeld's. Where a molecule has no bound empty level, its LUMO is a state of its box. A d band's centre is taken from 10 eV below the Fermi level to 5 eV above. The dipole is the whole cell's, and is positive where its positive end is on top. Lists of vibrations hold the other atoms still, and so can give a smaller imaginary one. Positions are those of the molecule and the atoms that hold it, with the vacuum along +z."}, "known_errors": ["This method's transition states missed our check against measurements: r²SCAN+rVV10 put 18 of 19, mostly of small molecules on silicon and metals, lower against the gas than experiments do, and was off by 0.38 eV on average (76% of their mean size, or 3.7 decades in a rate at 250 °C), and rev-vdW-DF2 by 0.30 eV (59%). A second check judged r²SCAN+rVV10's mean errors by pass marks that we fixed beforehand. Its measurements are mostly of small molecules, and its desorptions mostly of weakly bound ones, near 200 K. The 55 free-energy barriers to desorption from metals were 22% off, mostly too high, which passes, but is no better than guessing one value for all (rev-vdW-DF2 was 30% off, mostly too low, and misses). Without Au and Ag r²SCAN+rVV10's error is 32%, which would miss. The 31 on bare oxides and graphite were 18% off, which passes (rev-vdW-DF2 was 29% off, and misses). The 20 prefactors of desorption were 1.5 decades off, mostly too high, which only just passes, but is no better than guessing one value for all. The 16 free-energy barriers to a first reaction on metals were 26% off, mostly too low, which misses (rev-vdW-DF2 was 26% off, mostly too low, and misses). The 14 free-energy barriers to a layer's decomposition on metals were 51% off, mostly too high, which misses, and is no better than guessing one value for all (rev-vdW-DF2 was 50% off, and misses). The worst was four times too high, in a perfect layer that left its fragments no free site, and 3 more layers gave no value. The 10 chances that a precursor reacts at a collision were 4.2 decades off, too high in 8, which misses, and is no better than guessing one value for all (rev-vdW-DF2 was 4.0 decades off, too high in 8, and misses). About half of those references are our estimates from the dose that saturates a face, whereas the calculation is for its best site. The 12 chances that H₂ or CH₄ reacts at a collision with a metal were 1.6 decades off, too high in 12, which passes (rev-vdW-DF2 was 1.0 decades off, too high in 10, and passes). The 43 full layers' densities were 27% off, which misses. On metals the outcome was right for 42 of 43 molecules that react on heating, and 18 of 27 that leave whole, which misses. Another 5 of its slowest cases hadn't ended. No rate was checked for a precursor of Mo, Ru or Hf, on a native oxide, or for any precursor on a layer.", "In r²SCAN+rVV10, 39 bound states moved by 0.02 eV on average (1% of the binding), and by 0.2 eV at most. The tops of 34 fastest reactions moved by 0.11 eV (11% of the barrier): four were lower by 0.1 to 0.5 eV, and three were higher, the worst by 0.8 and 1.2 eV. Once a slower reaction's top fell by 0.5 eV, which made it the fastest. Both searches share their potentials and their rules for sites, so they can miss the same path.", "Outside the rates, energies are electronic ones, extrapolated to no smearing, with no zero-point, thermal or entropy terms and no spin–orbit coupling. They hold for this slab and coverage, and the slab's size wasn't varied for this case.", "The face is one ideal slab, without steps, defects or impurities other than any that its description names, and it carries one such molecule in each cell.", "These are calculated steps on ideal slabs, and no forecast of whether or where a film grows, even where the methods agree. A rule that we built on such steps called 22 of 50 published cases of selective deposition rightly (44%), where always saying “no selectivity” gets 25."], "binding": {"value": {"quantity": "adsorption energy, which is negative where it binds. With its sign turned it's the barrier to desorption, if none lies in the way of adsorption", "eV": {"r²SCAN+rVV10": -5.0, "optB88-vdW": -4.08, "rev-vdW-DF2": -4.29, "RPBE": -1.59}, "agreement": "The slab's 3 methods with dispersion agree on the sign, and span 0.92 eV, or 18% of r²SCAN+rVV10's value. RPBE, without dispersion, has the same sign as r²SCAN+rVV10."}, "relaxed_poses_above_the_lowest_in_r²SCAN+rVV10_eV": "0.00 (it reacted), 0.30, 0.30, 0.42, 0.56, 0.64, 0.74. These are the relaxations' own energies, before any search for a lower magnetic state.", "held_by": "3 bonds between its Mo and the face's Ru, 6 bonds between its C and the face's Ru, 2 bonds between its N and the face's Ru and 3 bonds between its O and the face's Ru", "shortest_distances_Å": {"its Mo to the face's Ru": 2.67, "its C to the face's Ru": 2.05, "its N to the face's Ru": 2.01}, "its_most_stretched_bond": "Mo–N, by 16%", "states": {"the surface alone": {"bonded_neighbours_Å": {"Ru53": "9 Ru at 2.57 to 2.70", "Ru56": "9 Ru at 2.57 to 2.70"}, "bader_charges_e": {"Ru53": -0.06, "Ru56": -0.06}, "work_function_eV": 5.15, "d_band_centres_from_the_fermi_level_eV": {"Ru53": -1.65, "Ru56": -1.65}, "dipole_e_Å": 0.02}, "the free molecule": {"bonded_neighbours_Å": {"Mo65": "N83 1.81, C81 1.98, C79 1.98, C70 2.35, C71 2.36, C69 2.37, C66 2.38, C67 2.40", "C79": "O80 1.15, Mo65 1.98"}, "bader_charges_e": {"Mo65": 1.51, "C79": 0.86}, "homo_lumo_gap_eV": {"r²SCAN+rVV10": 2.92}}, "the bound molecule": {"bonded_neighbours_Å": {"Ru53": "N83 2.06, C81 2.43, 9 Ru at 2.63 to 2.77, Mo65 2.67", "Ru56": "C79 2.05, 9 Ru at 2.62 to 2.75, Mo65 2.82", "Mo65": "C81 2.01, C79 2.02, C70 2.33, C71 2.34, C69 2.34, C66 2.35, C67 2.35, N83 2.10, Ru53 2.67, Ru56 2.82, Ru52 2.93", "C79": "O80 1.25, Mo65 2.02, Ru56 2.05, Ru51 2.35, Ru52 2.52"}, "bader_charges_e": {"Ru53": 0.17, "Ru56": 0.03, "Mo65": 1.49, "C79": 0.31, "sum over the atoms from the gas": -1.49}, "work_function_eV": 4.03, "dipole_e_Å": 0.63}}, "vibrations": {"method": "r²SCAN+rVV10, harmonic, with imaginary wavenumbers written as negative", "moving_atoms": "C8H7MoNO3", "zero_point_energy_less_the_reactants_eV": -0.03, "wavenumbers_per_cm": [3239, 3232, 3224, 3218, 3114, 3086, 3018, 1506, 1490, 1477, 1437, 1424, 1408, 1405, 1396, 1364, 1263, 1262, 1086, 1065, 1057, 1050, 996, 953, 939, 935, 920, 862, 855, 831, 660, 638, 628, 613, 577, 535, 468, 464, 449, 419, 392, 383, 365, 356, 349, 343, 326, 323, 303, 219, 185, 175, 167, 154, 134, 105, 100, 75, 61, 8]}, "positions_Å": "Ru49 1.30 0.80 12.30; Ru51 4.04 -3.93 12.31; Ru52 2.70 -1.55 12.49; Ru53 4.01 0.78 12.38; Ru56 5.42 -1.59 12.36; Ru57 6.76 0.72 12.38; Ru58 5.41 3.17 12.37; Mo65 4.31 -0.50 14.70; C66 3.31 0.18 16.72; C67 3.33 -1.26 16.70; C68 2.15 -2.16 16.72; C69 4.70 -1.65 16.71; C70 5.51 -0.48 16.70; C71 4.64 0.65 16.72; H72 2.42 0.78 16.69; H73 1.29 -1.69 16.24; H74 1.87 -2.40 17.75; H75 2.36 -3.10 16.20; H76 5.05 -2.67 16.68; H77 6.59 -0.46 16.66; H78 4.95 1.68 16.65; C79 4.52 -2.39 14.02; O80 4.45 -3.58 14.40; C81 2.46 -0.09 14.03; O82 1.39 0.46 14.41; N83 5.42 1.06 13.85; O84 5.43 2.33 14.28"}, "reactions": [{"sort": "scission of its Mo–CO bond", "equation": "Mo(MeCp)(CO)₂(NO) → Mo(MeCp)(CO)(NO)* + CO*", "reacting_bonds": {"where_the_path's_search_began": "with only the ligand brought to a Ru atom bonded to nine Ru", "bonds_to_break": ["Mo65–C81"], "pairs_that_the_search_drew_together": ["C81–Ru58"]}, "outcome": "One saddle was found on the path. The product has a lower form, which a learned potential found and DFT relaxed, and the way to it wasn't calculated. The reaction energy is that form's.", "doubts": ["Some of these results are doubtful; see the notes after them."], "values": [{"quantity": "barrier, from the bound molecule to the highest saddle", "eV": {"r²SCAN+rVV10": 0.5, "optB88-vdW": 0.46, "rev-vdW-DF2": 0.5, "RPBE": 0.38}, "agreement": "The slab's 3 methods with dispersion span 0.04 eV, or 8% of r²SCAN+rVV10's value."}, {"quantity": "energy of the highest saddle, from the reactants apart", "eV": {"r²SCAN+rVV10": -4.5, "optB88-vdW": -3.62, "rev-vdW-DF2": -3.79, "RPBE": -1.21}, "agreement": "The slab's 3 methods with dispersion agree on the sign, and span 0.88 eV, or 20% of r²SCAN+rVV10's value. RPBE, without dispersion, has the same sign as r²SCAN+rVV10."}, {"quantity": "reaction energy with all the products on the surface, from the reactants apart", "eV": {"r²SCAN+rVV10": -5.41, "optB88-vdW": -4.56, "rev-vdW-DF2": -4.68, "RPBE": -2.2}, "agreement": "The slab's 3 methods with dispersion agree on the sign, and span 0.85 eV, or 16% of r²SCAN+rVV10's value. RPBE, without dispersion, has the same sign as r²SCAN+rVV10."}], "notes": ["In the potential, 4 of the 20 paths that were found reached the product with no saddle."], "states": [{"state": "the path's start", "is": "a minimum", "energy_eV": -4.88, "lengths_Å": {"Mo65–C81": 2.07, "C81–Ru58": 1.97}, "bonded_neighbours_Å": {"Ru58": "C81 1.97, 9 Ru at 2.59 to 2.75, Mo65 2.74", "Mo65": "C79 2.07, C81 2.07, C70 2.31, C71 2.32, C69 2.33, C66 2.33, C67 2.36, N83 2.08, Ru54 2.71, Ru58 2.74, Ru59 3.04", "C81": "O82 1.23, Ru58 1.97, Mo65 2.07"}, "bader_charges_e": {"Ru58": 0.02, "Mo65": 1.47, "C81": 0.43, "sum over the atoms from the gas": -1.39}, "work_function_eV": 4.0, "dipole_e_Å": 0.64, "other_bonds_since_the_reactants": "Ru49–O84, Ru53–N83, Ru54–Mo65, Ru54–C79, Ru54–N83, Ru55–C79, Ru55–O80, Ru58–Mo65 and 3 more formed"}, {"state": "the saddle", "is": "a saddle", "energy_eV": -4.5, "lengths_Å": {"Mo65–C81": 2.66, "C81–Ru58": 1.87}, "imaginary_wavenumber_per_cm": 101, "bonded_neighbours_Å": {"Ru58": "C81 1.87, 9 Ru at 2.66 to 2.82, Mo65 2.67", "Mo65": "C79 2.01, C70 2.32, C69 2.32, C71 2.33, C66 2.37, C67 2.38, C81 2.66, N83 2.03, Ru54 2.59, Ru58 2.67, Ru59 3.03", "C81": "O82 1.18, Ru58 1.87, Ru62 2.45, Mo65 2.66"}, "bader_charges_e": {"Ru58": 0.02, "Mo65": 1.41, "C81": 0.69, "sum over the atoms from the gas": -1.22}, "moments_muB": {"cell": 0.33, "Ru58": 0.03, "Mo65": 0.29, "C81": 0.0}, "work_function_eV": 4.06, "dipole_e_Å": 0.61, "other_bonds_since_the_reactants": "Ru49–O84, Ru53–N83, Ru54–Mo65, Ru54–C79, Ru54–N83, Ru55–C79, Ru55–O80, Ru59–Mo65 and 2 more formed"}, {"state": "the path's end", "is": "a minimum", "energy_eV": -4.66, "lengths_Å": {"Mo65–C81": 3.26, "C81–Ru58": 2.07}, "bonded_neighbours_Å": {"Ru58": "C81 2.07, Mo65 2.55, 9 Ru at 2.60 to 2.88", "Mo65": "C79 2.00, C69 2.33, C70 2.34, C71 2.35, C66 2.39, C67 2.40, N83 2.04, Ru58 2.55, Ru54 2.56, Ru59 2.93", "C81": "O82 1.20, Ru62 2.05, Ru58 2.07, Ru57 2.19"}, "bader_charges_e": {"Ru58": -0.03, "Mo65": 1.38, "C81": 0.61, "sum over the atoms from the gas": -1.29}, "work_function_eV": 4.29, "dipole_e_Å": 0.49, "other_bonds_since_the_reactants": "Ru49–O84, Ru53–N83, Ru54–Mo65, Ru54–C79, Ru54–N83, Ru55–C79, Ru55–O80, Ru57–C81 and 4 more formed"}, {"state": "the settled product", "bonded_neighbours_Å": {"Ru58": "Mo65 2.50, 9 Ru at 2.56 to 2.86", "Mo65": "N83 2.02, C79 2.05, C70 2.33, C69 2.33, C71 2.35, C67 2.36, C66 2.37, Ru58 2.50, Ru54 2.57, Ru59 2.95, Ru53 3.19", "C81": "O82 1.16, Ru61 1.87"}, "bader_charges_e": {"Ru58": -0.17, "Mo65": 1.34, "C81": 0.91}, "work_function_eV": 4.35, "dipole_e_Å": 0.45}], "vibrations_at_its_top": {"method": "r²SCAN+rVV10, harmonic, with imaginary wavenumbers written as negative", "moving_atoms": "C8H7MoNO3", "zero_point_energy_less_the_reactants_eV": -0.06, "wavenumbers_per_cm": [3242, 3236, 3227, 3220, 3133, 3083, 3017, 1812, 1506, 1488, 1476, 1423, 1411, 1398, 1379, 1363, 1256, 1251, 1083, 1065, 1048, 1044, 1017, 993, 944, 939, 920, 867, 851, 834, 636, 620, 609, 589, 542, 464, 455, 448, 402, 391, 380, 375, 362, 347, 346, 344, 314, 237, 195, 181, 171, 152, 133, 128, 109, 84, 71, 54, 33, -91]}, "positions_Å": {"the saddle": "Ru49 1.30 0.74 12.34; Ru53 4.07 0.78 12.40; Ru54 2.70 3.12 12.38; Ru55 1.31 5.48 12.30; Ru58 5.52 3.10 12.50; Ru59 4.06 5.43 12.42; Ru62 8.17 3.13 12.30; Mo65 3.94 3.38 14.64; C66 4.89 2.77 16.72; C67 4.88 4.20 16.68; C68 6.04 5.13 16.77; C69 3.51 4.59 16.58; C70 2.69 3.42 16.59; C71 3.55 2.30 16.67; H72 5.78 2.16 16.77; H73 6.95 4.67 16.39; H74 6.21 5.41 17.81; H75 5.85 6.04 16.20; H76 3.16 5.60 16.51; H77 1.62 3.41 16.49; H78 3.24 1.27 16.64; C79 2.76 4.86 13.98; O80 1.76 5.51 14.38; C81 6.50 2.92 14.08; O82 7.27 2.78 14.96; N83 3.03 1.73 13.88; O84 1.94 1.08 14.29", "the settled product": "Ru49 1.33 0.74 12.33; Ru53 4.08 0.80 12.42; Ru54 2.65 3.10 12.36; Ru55 1.32 5.48 12.33; Ru58 5.52 3.11 12.32; Ru59 4.06 5.43 12.40; Ru61 9.42 0.78 12.44; Mo65 4.17 3.28 14.42; C66 6.03 3.75 15.83; C67 4.96 4.62 16.19; C68 5.00 6.11 16.18; C69 3.89 3.80 16.67; C70 4.29 2.45 16.59; C71 5.62 2.41 16.07; H72 6.99 4.05 15.43; H73 5.66 6.48 15.40; H74 5.37 6.48 17.15; H75 4.01 6.54 16.02; H76 2.93 4.17 17.01; H77 3.69 1.59 16.84; H78 6.20 1.52 15.86; C79 2.85 4.78 13.99; O80 1.88 5.42 14.45; C81 9.36 0.81 14.30; O82 9.31 0.83 15.46; N83 3.00 1.72 13.89; O84 1.94 1.07 14.32"}, "notes_on_the_results": {"doubts": ["The single point of the saddle has a force of 0.12 eV/Å, where the run that made its structure had 0.02. That run had no spin, and the single point has moments."]}}, {"sort": "scission of its Mo–NO bond", "equation": "Mo(MeCp)(CO)₂(NO) → Mo(MeCp)(CO)₂* + NO*", "reacting_bonds": {"where_the_path's_search_began": "with only the ligand brought to a Ru atom bonded to nine Ru", "bonds_to_break": ["Mo65–N83"], "pairs_that_the_search_drew_together": ["N83–Ru62"]}, "outcome": "One saddle was found on the path.", "values": [{"quantity": "barrier, from the bound molecule to the highest saddle", "eV": {"r²SCAN+rVV10": 0.69, "optB88-vdW": 0.67, "rev-vdW-DF2": 0.65, "RPBE": 0.68}, "agreement": "The slab's 3 methods with dispersion span 0.04 eV, or 6% of r²SCAN+rVV10's value."}, {"quantity": "energy of the highest saddle, from the reactants apart", "eV": {"r²SCAN+rVV10": -4.31, "optB88-vdW": -3.41, "rev-vdW-DF2": -3.63, "RPBE": -0.91}, "agreement": "The slab's 3 methods with dispersion agree on the sign, and span 0.90 eV, or 21% of r²SCAN+rVV10's value. RPBE, without dispersion, has the same sign as r²SCAN+rVV10."}, {"quantity": "reaction energy with all the products on the surface, from the reactants apart", "eV": {"r²SCAN+rVV10": -4.62, "optB88-vdW": -3.64, "rev-vdW-DF2": -3.87, "RPBE": -1.16}, "agreement": "The slab's 3 methods with dispersion agree on the sign, and span 0.98 eV, or 21% of r²SCAN+rVV10's value. RPBE, without dispersion, has the same sign as r²SCAN+rVV10."}], "states": [{"state": "the saddle", "is": "a saddle", "energy_eV": -4.31, "lengths_Å": {"Mo65–N83": 2.64, "N83–Ru62": 2.26}, "imaginary_wavenumber_per_cm": 267, "bonded_neighbours_Å": {"Ru62": "O84 2.10, N83 2.26, 9 Ru at 2.58 to 2.81", "Mo65": "C81 2.02, C79 2.09, C70 2.32, C71 2.33, C69 2.34, C66 2.36, C67 2.38, Ru51 2.58, Ru56 2.64, Ru55 3.02, Ru52 3.24, N83 2.64", "N83": "O84 1.31, Ru51 2.01, Ru50 2.01, Ru62 2.26, Mo65 2.64"}, "bader_charges_e": {"Ru62": 0.23, "Mo65": 1.35, "N83": -0.42, "sum over the atoms from the gas": -1.46}, "work_function_eV": 4.15, "dipole_e_Å": 0.56, "other_bonds_since_the_reactants": "Ru50–N83, Ru51–Mo65, Ru51–N83, Ru52–Mo65, Ru52–C79, Ru53–C79, Ru53–O80, Ru55–Mo65 and 7 more formed"}, {"state": "the path's end", "is": "a minimum", "energy_eV": -4.62, "lengths_Å": {"Mo65–N83": 3.19, "N83–Ru62": 1.99}, "bonded_neighbours_Å": {"Ru62": "N83 1.99, O84 2.20, 9 Ru at 2.56 to 2.86", "Mo65": "C79 2.03, C81 2.06, C70 2.32, C69 2.34, C71 2.35, C66 2.37, C67 2.38, Ru56 2.53, Ru51 2.55, Ru52 3.07, Ru55 3.10", "N83": "O84 1.29, Ru50 1.97, Ru62 1.99, Ru51 2.00"}, "bader_charges_e": {"Ru62": 0.26, "Mo65": 1.32, "N83": -0.38, "sum over the atoms from the gas": -1.47}, "work_function_eV": 4.27, "dipole_e_Å": 0.49, "other_bonds_since_the_reactants": "Ru50–N83, Ru51–Mo65, Ru51–N83, Ru52–Mo65, Ru52–C79, Ru53–C79, Ru53–O80, Ru55–Mo65 and 7 more formed"}]}], "other_sorts_that_were_searched": [{"sort": "scission of one of its C–H bonds", "equation": "Mo(MeCp)(CO)₂(NO) → C₈H₆MoNO₃* + H*, by C–H scission", "outcome": "The potential ranked it behind those above, so DFT didn't follow it."}, {"sort": "scission of its N–O bond", "equation": "Mo(MeCp)(CO)₂(NO) → O* + C₈H₇MoNO₂*", "outcome": "The potential ranked it behind those above, so DFT didn't follow it."}], "rates": {"about": "Rates are by transition-state theory, from each named method's energies on r²SCAN+rVV10's structures, with a value for each temperature. The spread is the range of the methods' logarithms. rev-vdW-DF2 and optB88-vdW are close kin, so their agreement shows little. Gases are ideal, with their translation, rigid rotation, symmetry number and spin. Calculated vibrations are r²SCAN+rVV10's harmonic ones, of the whole molecule and of the surface's light atoms that it engages. A small imaginary one counts as real, and any under 50 cm⁻¹ is raised to that. Estimated vibrations come from a rule of ours, which turns a gas's rigid motions into soft vibrations and is fitted to calculated ones, so their prefactors are only typical ones. On 919 calculated states, most of them outside that fit, it misses the free energy's thermal part by 12% on average (about 13-fold in a rate at 280 °C), and by far more with bulky ligands, so it's shifted to match a like calculated state where there is one. Every site is taken to cover 0.2 nm², to match the calculated one, to ignore its neighbours and to trap each molecule that strikes it while it's empty. Desorption follows from that by detailed balance. “At once” marks a constant over kT/h, about 10¹³ s⁻¹, where this theory fails and no spread is given. A reaction's rate is how fast an unreacted site is converted for good, if that were its only reaction. A product can fall back until its by-product leaves, or until a further step uses it up, which is assumed to take a second. Only the time that a site spends unreacted is counted, so a rate can exceed that step's. The rate includes the wait for a molecule, so it can't exceed the collisions, and methods that all reach that limit may still differ on the barrier. Tunnelling, other conformers and a weakly bound molecule's free gliding are left out, so the spread isn't the whole error. These are single steps on an ideal face, and not rates of growth.", "celsius": [150, 250, 350, 450], "gas_pressure_Pa": 10, "log10_collisions_with_a_site_per_second": [4.2, 4.2, 4.1, 4.1], "the_whole_molecule": {"vibrations": "calculated", "entropy_of_adsorption_J_per_mol_K_at_250_C_and_1_bar": -256, "desorption": {"log10_prefactor_per_second_at_250_C": 21.3, "arrhenius_activation_energy_eV_at_250_C": {"r²SCAN+rVV10": 4.99, "rev-vdW-DF2": 4.27, "optB88-vdW": 4.07}, "log10_rate_constant_per_second": {"r²SCAN+rVV10": [-38.1, -26.7, -19.0, -13.5], "rev-vdW-DF2": [-29.6, -19.8, -13.3, -8.5], "optB88-vdW": [-27.1, -17.9, -11.6, -7.1], "spread": [11.0, 8.8, 7.4, 6.4]}}, "log10_share_of_sites_taken_if_it_did_not_react": {"r²SCAN+rVV10": [0.0, 0.0, 0.0, 0.0], "rev-vdW-DF2": [0.0, 0.0, 0.0, 0.0], "optB88-vdW": [0.0, 0.0, 0.0, 0.0], "spread": [0.0, 0.0, 0.0, 0.0]}}, "reactions": [{"equation": "Mo(MeCp)(CO)₂(NO) → Mo(MeCp)(CO)(NO)* + CO*", "vibrations": "calculated", "over_its_transition_state_from_the_bound_molecule": {"log10_prefactor_per_second_at_250_C": 13.6, "arrhenius_activation_energy_eV_at_250_C": {"r²SCAN+rVV10": 0.51, "rev-vdW-DF2": 0.51, "optB88-vdW": 0.47}, "log10_rate_constant_per_second": {"r²SCAN+rVV10": [7.6, 8.7, 9.5, 10.1], "rev-vdW-DF2": [7.6, 8.8, 9.5, 10.1], "optB88-vdW": [8.0, 9.1, 9.8, 10.3], "spread": [0.4, 0.4, 0.3, 0.2]}}, "log10_reverse_rate_constant_per_second": {"r²SCAN+rVV10": [1.0, 3.1, 4.5, 5.5], "rev-vdW-DF2": [1.2, 3.3, 4.7, 5.7], "optB88-vdW": [0.7, 2.8, 4.3, 5.3], "spread": [0.5, 0.5, 0.4, 0.4]}, "log10_chance_that_a_colliding_molecule_reacts_before_it_leaves": {"r²SCAN+rVV10": [0.0, 0.0, 0.0, 0.0], "rev-vdW-DF2": [0.0, 0.0, 0.0, 0.0], "optB88-vdW": [0.0, 0.0, 0.0, 0.0], "spread": [0.0, 0.0, 0.0, 0.0]}, "log10_rate_per_site_per_second_if_it_were_the_only_reaction": {"r²SCAN+rVV10": [4.2, 4.1, 4.1, 4.0], "rev-vdW-DF2": [4.2, 4.1, 4.0, 3.9], "optB88-vdW": [4.2, 4.2, 4.1, 4.0], "spread": [0.0, 0.1, 0.1, 0.1]}}, {"equation": "Mo(MeCp)(CO)₂(NO) → Mo(MeCp)(CO)₂* + NO*", "note": "By r²SCAN+rVV10 at 150 °C its product mostly falls back, so its rate rests on the assumed further step, and would be higher if that is quicker, as when its parts move apart on the metal or one of them desorbs.", "vibrations": "calculated and estimated", "over_its_transition_state_from_the_bound_molecule": {"log10_prefactor_per_second_at_250_C": 13.6, "log10_rate_constant_per_second": {"r²SCAN+rVV10": [5.7, 7.2, 8.2, 9.0], "rev-vdW-DF2": [6.1, 7.5, 8.5, 9.2], "optB88-vdW": [5.9, 7.4, 8.4, 9.1], "spread": [0.4, 0.3, 0.3, 0.2]}}, "log10_rate_per_site_per_second_if_it_were_the_only_reaction": {"r²SCAN+rVV10": [-2.9, -2.0, -1.4, -0.9], "rev-vdW-DF2": [-3.3, -2.3, -1.7, -1.2], "optB88-vdW": [-3.6, -2.6, -1.9, -1.4], "spread": [0.7, 0.6, 0.5, 0.5]}}]}, "run_times": ["placing of the adsorbate's starts, by geometry alone: 6 s on 4 vCPUs (Intel Xeon).", "relaxations with a learned potential, and not DFT, 2 runs (84 atoms): 1 to 52 s each on one shared H100.", "anneals by molecular dynamics, and relaxations with a learned potential, and not DFT, 3 runs (84 atoms): 38 to 71 s each on one shared H100.", "search for poses with the learned potential PET-MAD-S 1.6.0 and D3 (84 atoms): 1,324 s on 16 vCPUs (Intel Xeon).", "r²SCAN+rVV10 relaxation, with the learned potential PET-MAD choosing the steps, 9 runs (64 to 84 atoms): 103 to 696 s each on 16 vCPUs (AMD EPYC, Intel Xeon).", "r²SCAN+rVV10 single point, with a search for lower electronic states, 9 runs (64 to 84 atoms): 703 to 4,342 s each on 16 vCPUs (AMD EPYC, Intel Xeon).", "r²SCAN+rVV10 relaxation of a molecule in the DFT code, with the learned potential PET-MAD choosing the steps (20 atoms): 102 s on 16 vCPUs (Intel Xeon).", "r²SCAN+rVV10 single point of a molecule in the DFT code, with a search for lower electronic states (20 atoms): 65 s on 16 vCPUs (AMD EPYC).", "search for the step's paths with the learned potential PET-MAD and D3(BJ), 4 runs (84 atoms): 1,515 to 1,873 s each on 32 vCPUs (AMD EPYC, Intel Xeon).", "r²SCAN+rVV10 search for saddles and their ends in the DFT code, with the learned potential PET-MAD choosing the steps, 2 runs (84 atoms): 5,957 to 16,961 s each on 32 vCPUs (Intel Xeon).", "rev-vdW-DF2 single point, with a search for lower electronic states, 3 runs (64 to 84 atoms): 224 to 480 s each on 16 vCPUs (AMD EPYC, Intel Xeon).", "optB88-vdW single point, with a search for lower electronic states, 3 runs (64 to 84 atoms): 247 to 564 s each on 16 vCPUs (AMD EPYC).", "RPBE single point, with a search for lower electronic states, 3 runs (64 to 84 atoms): 226 to 1,159 s each on 16 vCPUs (AMD EPYC, Intel Xeon).", "rev-vdW-DF2 single point of a molecule in the DFT code, with a search for lower electronic states (20 atoms): 19 s on 16 vCPUs (AMD EPYC).", "optB88-vdW single point of a molecule in the DFT code, with a search for lower electronic states (20 atoms): 22 s on 16 vCPUs (AMD EPYC).", "RPBE single point of a molecule in the DFT code, with a search for lower electronic states (20 atoms): 14 s on 16 vCPUs (AMD EPYC).", "rev-vdW-DF2 single points on 3 structures in the DFT code, with a search for lower electronic states (84 atoms): 1,351 s on 32 vCPUs (Intel Xeon).", "optB88-vdW single points on 3 structures in the DFT code, with a search for lower electronic states (84 atoms): 951 s on 32 vCPUs (AMD EPYC).", "RPBE single points on 3 structures in the DFT code, with a search for lower electronic states (84 atoms): 1,711 s on 32 vCPUs (Intel Xeon).", "rev-vdW-DF2 single points on 3 structures in the DFT code, with a search for lower electronic states (84 atoms): 1,092 s on 16 vCPUs (AMD EPYC).", "optB88-vdW single points on 3 structures in the DFT code, with a search for lower electronic states (84 atoms): 1,147 s on 16 vCPUs (AMD EPYC).", "RPBE single points on 3 structures in the DFT code, with a search for lower electronic states (84 atoms): 1,038 s on 16 vCPUs (AMD EPYC).", "r²SCAN+rVV10 force constants by finite differences in the DFT code, 17 runs (20 to 84 atoms): 604 to 5,503 s each on 16 vCPUs (AMD EPYC, Intel Xeon)."]}